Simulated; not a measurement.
{"formula": "Sc2O3", "space_group": "C2/m", "property": "effective masses", "method": {"name": "r²SCAN without spin–orbit coupling or phonons, as the bare bands' conductivity masses, averaged over each edge's carriers at 300 K", "program": "The DFT code and BoltzTraP2 26.3.1", "known_error": "We have no test on bands as narrow as its electrons', whose masses depend strongly on the functional, and whose real carriers often hop as small polarons, while in our tests the holes' masses of nine semiconductors were 13% off HSE06's."}, "notes": ["A carrier's mass is the harmonic mean over directions.", "The distance to the next band is the least at one k-point, among the states within 0.1 eV of the edge.", "A density-of-states mass gives the effective density of states at 300 K, and can lie under the conductivity mass where a band isn't parabolic.", "Coordinates of k are in the reciprocal axes of the conventional cell.", "The remaining notes are on the crystal's structure and ground state.", "The gap in r²SCAN is typically 20 to 30% too narrow, by our tests."], "caution": "The crystal's structure or ground state is in some doubt; see the notes after the results.", "structure": {"cell": {"a": 13.245, "b": 3.192, "c": 7.995, "beta": 100.6}, "sites": [["Sc", "4i", 0.1358, 0, 0.4866], ["Sc", "4i", 0.1918, 0, 0.1366], ["Sc", "4i", 0.4689, 0, 0.184], ["O", "2a", 0, 0, 0], ["O", "4i", 0.033, 0, 0.6586], ["O", "4i", 0.2908, 0, 0.3786], ["O", "4i", 0.3263, 0, 0.0349], ["O", "4i", 0.3741, 0, 0.7206]], "relaxed_in": "r²SCAN", "starting_structure": "a calculated one from the Open Quantum Materials Database"}, "values": {"electron_mass_mₑ": 3.1, "electron_masses_by_direction_mₑ": {"at 11° from a": 1.9, "along b": 4.2, "at 11° from the normal to the ab plane": 5.1}, "electron_density_of_states_mass_mₑ": 2.7, "effective_density_of_conduction_states_at_300_K_per_cm3": 1.1e+20, "conduction_bottom_at": "zone-boundary point k = (1, 0, 0)", "distance_to_the_next_conduction_band_eV": 0.3, "hole_mass_mₑ": 2.0, "hole_masses_by_direction_mₑ": {"at 10° from a": 1.5, "along b": 1.8, "at 10° from the normal to the ab plane": 3.9}, "hole_density_of_states_mass_mₑ": 2.0, "effective_density_of_valence_states_at_300_K_per_cm3": 7.2e+19, "valence_top_at": "Γ", "distance_to_the_next_valence_band_eV": 0.1}, "ground_state": {"method": "r²SCAN", "program": "dft", "energy_above_hull_meV_per_atom": 66, "magnetic_order": "none"}, "notes_on_the_results": {"notes": ["The remaining notes are on the crystal's structure and ground state.", "The crystal lies 66 meV per atom above another structure of this formula, a measured one (COD 4501808) in space group Ia-3."]}, "run_times": {"this_property": ["r²SCAN single point with band energies, 4 runs (15 atoms, 60 k-points): from 10 s (bands at 112 k-points) to 20 s (bands at 320 k-points) on 16 vCPUs, summing to 62 s.", "r²SCAN single point with band energies (15 atoms, 60 k-points, bands at 45 k-points): 14 s on 4 vCPUs (Intel Xeon).", "BoltzTraP2, band interpolation and Boltzmann transport (15 atoms, 7 bands, 408 irreducible k-points): 10 s on 4 vCPUs (AMD EPYC).", "Together these used 18 vCPU-minutes."]}}